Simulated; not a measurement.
{"formula": "Y6Cu5Ag", "space_group": "Cmmm", "property": "orbital make-up of the electronic states", "method": {"name": "r²SCAN, with Löwdin's projections of the states", "program": "our DFT code", "known_error": "In our tests on 61 crystals, our DFT code and VASP agreed within 0.05 eV on a centre and 1 point on a share nine times in ten, but another choice of orbitals often changes a share by 10 to 60% of itself, and typically moves a centre by 0.1 eV, or by 0.3 for an early metal's d and 0.7 for a metal's p."}, "notes": ["Our DFT code projects the states on free atoms' orbitals, made orthogonal by Löwdin's method, and our own script averages over energy, so counts and shares are approximate.", "A shell's centre is the mean energy of the middle 80% of its filled states, over all its element's atoms, and its marks are the means around their 10% and 90% points. Its count includes its share of the bonds, so a formally empty shell has one too.", "Energies are from the Fermi level, and states are counted down to −12 eV, or −17 for Y 4d. A shell may have gaps between its marks, so its centre is a mean and needn't be a level. Weight in a distant band can pull a mark far out, and the centre too.", "Densities of states are of both spins, and are converged to about 5%, except beside narrow peaks and in dips. Those at the Fermi level are averaged over about 0.1 eV, so beside a steep edge they take in its tail.", "The rest of the states lies in shells that aren't named, such as most elements' outer s, or in no orbital, as between the atoms. Most metals' empty p shells aren't projected on, so their neighbours' counts and shares take in part of that weight.", "The d shell of Y is wide enough to take in part of the neighbours' states, so its weight in the filled states and at the Fermi level can be too high."], "structure": {"cell": {"a": 4.937, "b": 14.809, "c": 6.991}, "sites": [["Y", "4k", 0, 0, 0.2432], ["Y", "8n", 0, 0.3305, 0.247], ["Cu", "2b", 0.5, 0, 0], ["Cu", "4i", 0, 0.1654, 0], ["Cu", "4j", 0, 0.1656, 0.5], ["Ag", "2c", 0.5, 0, 0.5]], "relaxed_in": "r²SCAN", "starting_structure": "a calculated one from the Alexandria database"}, "values": {"filled_shells": {"Y 4d": {"electrons_per_atom": 2.2, "centre_eV": -1.95, "lower_mark_eV": -4.2, "upper_mark_eV": -0.3}, "Cu 3d": {"electrons_per_atom": 9.7, "centre_eV": -3.12, "lower_mark_eV": -3.5, "upper_mark_eV": -2.7}, "Ag 4d": {"electrons_per_atom": 9.7, "centre_eV": -5.48, "lower_mark_eV": -5.6, "upper_mark_eV": -5.0}}, "states_at_the_fermi_level_per_eV_per_atom": 0.54, "mean_states_per_eV_per_atom_in_ranges_from_the_fermi_level": {"−1.5 to 0 eV": 0.59, "−0.3 to 0 eV": 0.58, "0 to 0.3 eV": 0.55, "0 to 1.5 eV": 0.72}, "shares_at_the_fermi_level_percent": {"Y 4d": 66, "Cu 3d": 7, "Ag 4d": 1, "the rest": 26}, "states_at_the_fermi_level_per_eV_per_atom_of_its_element": {"Y 4d": 0.72, "Cu 3d": 0.09, "Ag 4d": 0.053}}, "ground_state": {"method": "r²SCAN", "program": "our DFT code", "energy_above_hull_meV_per_atom": 24, "magnetic_order": "none"}, "notes_on_the_results": {"notes": ["Within 1.5 eV of the Fermi level the density of states, per eV and atom and averaged over about 0.1 eV, is highest (1.86) at +0.70 eV. It stays above half of that from +0.48 to +0.88 eV. Within 1.5 eV of the Fermi level it is lowest (0.098) at +1.20 eV."]}, "run_times": {"this_property": ["Our DFT code, r²SCAN single point with density of states (12 atoms, 320 k-points, 1,960-point k-mesh for the density of states): 63 s on 16 vCPUs (AMD EPYC)."]}}